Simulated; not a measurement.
{"formula": "Pd5Ag2Au2", "space_group": "P-1", "property": "optical response and colour of a metal", "method": {"name": "r²SCAN", "program": "dft", "known_error": "In our tests on 21 metals, its reflectance near 633 nm missed the measured one by 4 percentage points in the median, but by 19 to 28 in copper, TiN and AuAl₂, and in an earlier test by 38 in VN."}, "notes": ["The spectrum is that of independent particles, without local fields or spin–orbit coupling. The free electrons' damping isn't calculated, but taken as 0.1 eV. The transitions between bands are smeared by 0.1 eV, and their lifetimes, which would smooth peaks and dips, are left out.", "A reflectance is a flat surface's at normal incidence, and the colour is that of its mirror reflection in daylight. They and ε are means over polarisations. The film is free-standing and has that mean ε, and the sunlight is AM1.5G. The sphere is far smaller than the wavelength, and a value for a range is a mean over photon energy.", "r²SCAN puts the filled d bands of Ag and Au too high, so any transitions from them begin too low, in a true metal by some tenths of an eV.", "The lowest plasmon is taken as the first energy at which ε₁ rises through zero with an ε₂ under 2, or under 5 if that zero is sharp."], "structure": {"cell": {"a": 4.892, "b": 4.898, "c": 6.322, "alpha": 82.95, "beta": 75.01, "gamma": 80.06}, "sites": [["Pd", "1a", 0, 0, 0], ["Pd", "2i", 0.1085, 0.2244, 0.557], ["Pd", "2i", 0.2189, 0.4465, 0.1119], ["Ag", "2i", 0.331, 0.668, 0.6683], ["Au", "2i", 0.4409, 0.889, 0.2217]], "relaxed_in": "r²SCAN", "starting_structure": "a calculated one from the Alexandria database"}, "values": {"unscreened_plasma_energy_of_free_electrons_eV": 4.55, "least_unscreened_plasma_energy_over_polarisations_eV": 3.94, "polarisation_of_plasmon_and_onset": "in the direction in which the crystal conducts best", "lowest_plasmon_eV": null, "interband_onset_eV": null, "reflectance_percent": {"450 nm": 54, "550 nm": 59, "633 nm": 61, "650 nm": 62}, "permittivity_at_633_nm": {"ε1": -7.3, "ε2": 18}, "interband_ε2": {"0.5 eV": 73, "0.75 eV": 50, "1 eV": 38, "1.25 eV": 29, "1.5 eV": 24, "2 eV": 17, "3 eV": 11, "5 eV": 5.0}, "plasmonic_quality_−ε1/ε2_at_633_nm": 0.41, "colour_CIELAB": {"L*": 81, "a*": 0, "b*": 5, "C*": 5}, "sunlight_absorbed_by_an_opaque_piece_percent": 35, "daylight_through_a_10_nm_film_percent": 27, "width_of_hyperbolic_range_eV": 0.0, "absorption_of_a_small_sphere_in_water_um2_per_um3": {"400 to 700 nm": 19, "700 to 1350 nm": 4.8}, "mean_interband_ε2_from_800_to_2500_nm": 40}, "ground_state": {"method": "r²SCAN", "program": "dft", "energy_above_hull_meV_per_atom": 9, "magnetic_order": "none"}, "notes_on_the_results": {"notes": ["The free electrons' plasma energy is 4.55 eV (5.0 at 48° from a, 4.6 at 28° from c and 3.9 at 15° from b). The plasmon is given for light polarised in the direction in which the crystal conducts best. That polarisation's ε₁ first rises through zero at 6.87 eV, but with an ε₂ of 2.8 that is too damped to count as a plasmon. With such a loss a zero counts only if its width is under a fifth of its energy, and this one's width is 6.66 eV. That polarisation has no plasmon up to 24 eV.", "For light polarised in the direction in which the crystal conducts best, the ε₂ of the transitions between bands is already over 1 at 0.3 eV, the lowest energy that is looked at, so no onset is given.", "The absorption of a small sphere of it in water has no strong, clear peak between 0.5 and 5 eV, but rises to 94 μm² per μm³ by 5 eV. The sphere's plasmon needs ε₁ near −3.5 and a small ε₂.", "From 6.78 eV to 7.02 eV, ε₁ is negative for one polarisation and positive for another. But to count as hyperbolic it has to be larger in size than ε₂ in both, and no such range is 0.05 eV wide. Within that stretch it comes nearest at 6.91 eV, where ε is −0.10 + 2.9i at 29° from c and 0.10 + 2.8i at 6° from a."]}, "run_times": {"this_property": ["r²SCAN single point with independent-particle optics (9 atoms, 432 k-points, 216-point k-mesh for the optics, 154 bands, k·p interpolation between the k-points): 2.0 min on 16 vCPUs (AMD EPYC)."]}}